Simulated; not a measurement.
{"formula": "Mg8Bi", "space_group": "I4/mmm", "property": "plasma frequency and Fermi velocity", "method": {"name": "r²SCAN", "program": "The DFT code and BoltzTraP2 26.3.1", "known_error": "In our tests on 28 metals, its plasma frequencies missed the measured ones by 13% in the median and were mostly too high, most of all in the magnets Fe and FeSn, at 1.7 and 2.6 times the measured."}, "notes": ["BoltzTraP2 interpolated the bands from 692 irreducible k-points. The sums over the Fermi surface are at 300 K, without spin–orbit coupling. The plasma frequency is Drude's, unscreened. All electrons are taken to have one mean free path λ, which isn't calculated. Correlations that make electrons heavier are left out."], "structure": {"cell": {"a": 9.771, "c": 4.417}, "sites": [["Mg", "8h", 0.3293, 0.3293, 0], ["Mg", "8i", 0.3367, 0, 0], ["Bi", "2a", 0, 0, 0]], "relaxed_in": "r²SCAN", "starting_structure": "a calculated one from the Alexandria database"}, "values": {"plasma_frequency_eV": 5.89, "rms_fermi_velocity_1e5_m_per_s": 8.99, "resistivity_times_mean_free_path_1e-16_ohm_m2": 13.7, "lowest_plasma_frequency_eV": 5.59, "highest_plasma_frequency_eV": 6.47, "resistivity_times_mean_free_path_along_best_axis_1e-16_ohm_m2": 11.4, "resistivity_times_mean_free_path_along_worst_axis_1e-16_ohm_m2": 15.2}, "ground_state": {"method": "r²SCAN", "program": "dft", "energy_above_hull_meV_per_atom": 61, "magnetic_order": "none"}, "notes_on_the_results": {"notes": ["The plasma frequency is 5.59 eV in the ab plane and 6.47 along c, with a root mean square of 5.89. On their own k-mesh, these sums have 0.39 states per eV and atom at the Fermi level.", "The resistivity times λ is 15.2 × 10⁻¹⁶ Ω m² in the ab plane and 11.4 along c, with a harmonic mean of 13.7."]}, "run_times": {"this_property": ["r²SCAN single point with band energies (9 atoms, 192 k-points, bands at 48 k-points): 12 s on 4 vCPUs (AMD EPYC).", "r²SCAN single point with band energies, 6 runs (9 atoms, 192 k-points): from 8 s (bands at 110 k-points) to 14 s (bands at 692 k-points) on 16 vCPUs (AMD EPYC), summing to 62 s.", "BoltzTraP2, band interpolation and Boltzmann transport, 4 runs (9 atoms, 6 bands): from 10 s (48 irreducible k-points) to 14 s (692 irreducible k-points) on 4 vCPUs (Intel Xeon), summing to 49 s.", "Together these used 21 vCPU-minutes."]}}